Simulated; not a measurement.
{"property": "XPS core-level shifts at a defect", "host": "β-Ga₂O₃", "formula": "Ga2O3", "space_group": "C2/m", "defect": "C on a site of O next to C on a site of O", "symbol": "C_O–C_O(+2)", "charge": 2, "series": ["Core-level shifts of C in β-Ga₂O₃", "Core-level shifts of the host's atoms around a guest on a site of O next to C on a site of O in β-Ga₂O₃"], "method": "Every value is calculated by DFT, and not measured, in the plane-wave PAW program VASP 6.6.1. The cell has 170 sites, on a lattice from r²SCAN in our DFT code, with one mean-value k-point, a cutoff of 410 eV, a finer grid for the density than usual and the PAW files C, Ga_d_GW and O. The start is the lowest state of this charge in an earlier search of many sites, shapes and spins, in r²SCAN and HSE06. Its relaxation is in the meta-GGA r²SCAN, as a closed shell. That state's bonds, charges and core levels are used to choose at most three atoms, within 5.5 Å of the defect. On that structure, r²SCAN, the screened hybrid HSE06 and the GGA PBEsol give each one's binding energy as the difference of two total energies (ΔSCF), without and with a whole core hole. Its electron leaves the cell, the valence electrons relax, and the atoms and the other core electrons are held. The hole has no spin, and there is no spin–orbit coupling. Such an energy holds a constant of the PAW file, so only its shift is given, from a reference in the same supercell. Our own code aligns each cell with the perfect one by its far atoms' core levels, and takes out the potential of a charged defect's images, as Kumagai and Oba's point charges (Phys. Rev. B 89, 195205) in the crystal's calculated static permittivity. Bader charges are from critic2, with the smooth valence density summed in the whole density's basins, so they can differ from all-electron ones. None is given for two C atoms that are under 1.3 Å apart, as the division of so short a bond is unreliable. The warm-ups start from neutral atoms' density, which in a charged cell draws a harmless warning from VASP's mixer (BRMIX).", "definitions": "A positive shift is to a higher binding energy. It's that between two peaks of one sample, with one Fermi level, in the limit of few defects. A defect that moves the Fermi level also moves all the peaks together, which isn't counted. A charged defect's own potential is counted, with no screening by free carriers or by a nearby defect of the other sign. The initial-state part is from the Kohn–Sham core level in the ground state, and the screening part is the rest, which is negative where the electrons screen the hole better than at the reference. The final state is the one that an SCF with a closed shell reached, and there are no satellites, widths or intensities. Few atoms lie beside a dilute defect, so a shift doesn't show that its peak could be seen. A small v is a vacancy.", "lab_check": "This method missed its lab check, whose mark was a mean miss of 25%. On 36 shifts of a host's atom with one or two known bonds changed, r²SCAN's mean miss was 0.63 eV, or 56% of the measured shifts' mean size (59% in HSE06 and 52% in PBEsol). Of the 34 that were measured at 0.3 eV or more, it gave 33 the right sign and 1 almost no shift, but it gave the smaller shift of Si–H in silicon the wrong sign. All are lines of O, C, Si, Ge or As, so no metal's line was checked, and none was measured at a lone defect in a bulk crystal. They are of the same bond at a surface, at an interface or in a film, where its strain, screening and charge differ. Our shift was too large in 13 of the 14 where our defect was charged (mostly O–H), and too small in 15 of the 22 where it was neutral. On 6 shifts between two forms of a guest, mostly in heavily doped or implanted samples, r²SCAN's mean miss was 2.55 eV (89%), with every sign right. Most of that miss is from two shifts in SiO₂ between forms of opposite charge, which it made about 2.5 times too large.", "known_error": "In our tests in r²SCAN, a cell about twice as large moved 35 shifts at 16 charged defects by a mean 0.02 eV (1.5% of their mean size) and at most 0.08, and 12 shifts at 6 neutral ones by a mean 0.04 eV (6%) and at most 0.15, at a deep defect in silicon. A cutoff of 600 eV with harder PAW files for the light elements moved 20 shifts by a mean 0.01 eV (0.7%). Like atoms' core levels in the perfect cells differ by up to 0.04 eV, and mostly by under 0.01, so a shift of under 0.1 eV means little. Searching 61 defects again, with three times the random moves, found a lower state at 7 of their 183 stable charges (4%).", "notes": ["In r²SCAN 0.96 electrons lie in Bader basins with no nucleus, in the vacancy or in bonds, and no atom's charge counts them."], "lines": [{"line": "C 1s", "atom": "C1", "which": "the defect's own C", "neighbours_in_r²SCAN": "1 C at 1.25 Å and 1 Ga at 2.01 Å", "against": "the line of C_i(+4) in the same crystal", "note": "With the hole in the reference the lowest empty level lies only 0.03 eV in r²SCAN above the highest filled one, at this k-point, and the far atoms feel only part of the charge that they do of a hole in the perfect crystal (50% in r²SCAN). So some charge may have fallen towards that hole, or another final state may lie close by, and this shift is less sure.", "shift_eV": {"r²SCAN": -6.94, "HSE06": -7.22}, "no_value": {"PBEsol": "Its reference gave no value. With the core hole, the far atoms feel about half of the usual charge or less, by a rough test of ours. So unless a filled defect level is only polarised, the valence band may have given the defect much of an electron, leaving a hole spread over the cell, whose energy this cell can't give."}, "agreement_between_methods": "The two methods agree on the sign. They span 0.28 eV, or 4% of their mean size.", "parts_in_r²SCAN_eV": {"initial_state": -6.04, "screening": -0.9}, "alignment_and_images_included_in_r²SCAN_eV": -0.6, "reference_sites_in_r²SCAN": [{"neighbours": "3 O at 1.29 to 1.30 Å", "Bader_charge_e": 2.3}]}, {"line": "C 1s", "atom": "C2", "which": "the defect's own C", "neighbours_in_r²SCAN": "1 C at 1.25 Å and 3 Ga at 2.01 to 2.31 Å", "against": "the line of C_i(+4) in the same crystal", "note": "With the hole in the reference the lowest empty level lies only 0.03 eV in r²SCAN above the highest filled one, at this k-point, and the far atoms feel only part of the charge that they do of a hole in the perfect crystal (50% in r²SCAN). So some charge may have fallen towards that hole, or another final state may lie close by, and this shift is less sure.", "shift_eV": {"r²SCAN": -7.55, "HSE06": -7.93}, "no_value": {"PBEsol": "Its reference gave no value. With the core hole, the far atoms feel about half of the usual charge or less, by a rough test of ours. So unless a filled defect level is only polarised, the valence band may have given the defect much of an electron, leaving a hole spread over the cell, whose energy this cell can't give."}, "agreement_between_methods": "The two methods agree on the sign. They span 0.38 eV, or 5% of their mean size.", "parts_in_r²SCAN_eV": {"initial_state": -6.88, "screening": -0.67}, "alignment_and_images_included_in_r²SCAN_eV": -0.61, "reference_sites_in_r²SCAN": [{"neighbours": "3 O at 1.29 to 1.30 Å", "Bader_charge_e": 2.3}]}, {"line": "Ga 2p", "atom": "Ga4", "which": "the Ga whose bonds the defect changes most, or one of several such, which is on or near a site of its own, 2.0 Å from the nearest part of the defect", "neighbours_in_r²SCAN": "3 O at 1.80 to 1.85 Å and 1 C at 2.01 Å", "Bader_charge_in_r²SCAN_e": 1.81, "against": "the line of Ga on the same kind of site in the perfect crystal", "shift_eV": {"r²SCAN": 1.01, "HSE06": 1.05, "PBEsol": 0.95}, "shift_from_the_mean_line_of_all_its_sites_eV": {"r²SCAN": 1.06, "HSE06": 1.09, "PBEsol": 1.02}, "agreement_between_methods": "The three methods agree on the sign. They span 0.10 eV, or 10% of their mean size.", "parts_in_r²SCAN_eV": {"initial_state": 1.24, "screening": -0.23}, "alignment_and_images_included_in_r²SCAN_eV": 0.6, "reference_sites_in_r²SCAN": [{"is_this_atom's": true, "share": 0.5, "neighbours": "4 O at 1.84 to 1.87 Å", "Bader_charge_e": 1.91, "shift_from_the_mean_eV": 0.04}, {"share": 0.5, "neighbours": "6 O at 1.94 to 2.08 Å", "Bader_charge_e": 2.0, "shift_from_the_mean_eV": -0.04}]}], "structure_in_r²SCAN": {"shape": "One C lies between the sites, with 1 C at 1.25 Å, 2 Ga at 2.01 to 2.58 Å and 1 O at 2.54 Å. One C lies 0.39 Å from a 3-fold site of O, with 1 C at 1.25 Å and 3 Ga at 2.01 to 2.31 Å. A 3-fold site of O is empty, 1.56 Å from the C and 2.73 Å from the C. Those two atoms are 1.25 Å apart. The empty site of O is of kind 3 of 3, which has 3 Ga at 1.84 to 1.94 Å in the perfect crystal. The site of O that holds C is of kind 3 of 3, which has 3 Ga at 1.84 to 1.94 Å in the perfect crystal.", "largest_force_eV_per_Å": 0.03, "nearest_and_most_shifted_atoms": {"columns": "atom, x, y and z (Å from the defect's middle), Bader charge (e), and initial-state shift (eV; C 1s, Ga 2p and O 1s) from its own site in the perfect crystal, or for one of the defect's own atoms from its reference", "rows": ["C1 0.007 -0.017 -0.242 – -6.04", "C2 1.031 -0.714 -0.401 – -6.88", "Ga3 1.898 -0.805 1.406 +1.82 +1.13", "Ga4 -1.503 0.690 -1.373 +1.81 +1.24", "Ga5 -1.444 2.414 1.995 +1.94 +1.19", "Ga6 -1.465 -0.989 2.028 +1.95 +1.28", "Ga7 1.720 -2.368 -1.815 +1.95 +0.95", "Ga8 1.760 0.866 -1.923 +1.95 +1.06", "O9 -1.584 0.714 3.095 -1.29 +1.19", "O10 -0.154 0.784 -2.643 -1.29 +0.66", "O11 0.447 2.164 2.404 -1.30 +0.79", "O12 1.369 2.296 -0.659 -1.29 +0.63", "O13 -1.099 -2.346 0.712 -1.28 +0.67", "O14 -3.235 2.225 1.425 -1.29 +0.89", "O15 -3.243 -0.780 1.414 -1.29 +0.89", "O16 1.888 -0.774 -3.113 -1.29 +0.91"]}, "references": {"C_i(+4)": "One C lies between the sites, with 3 O at 1.29 to 1.30 Å. Of the host's other atoms, these have drawn apart: Ga–O from 1.94 to 2.81 Å and Ga–O from 1.94 to 2.80 Å."}, "primitive_cell_Å": ["0.0000 3.0398 0.0000", "-1.3888 0.0000 5.6410", "6.1283 -1.5199 0.0022"], "supercell_matrix": [[-2, -2, -1], [-4, 1, 0], [1, -1, -2]], "nearest_image_Å": 12.6}, "run_times": ["r²SCAN relaxation in VASP, with core levels and a triplet's single point, 2 runs (170 to 171 atoms): 2,703 to 2,735 s each on 16 vCPUs (AMD EPYC).", "r²SCAN relaxation of the perfect cell in VASP, with core levels (170 atoms): 1,010 s on 16 vCPUs (AMD EPYC).", "r²SCAN single point in VASP, and its Bader charges in critic2, 3 runs (170 to 171 atoms): 578 to 634 s each on 16 vCPUs (AMD EPYC).", "r²SCAN single points without a core hole and with each, in VASP, from a semilocal warm-up, 4 runs (170 to 171 atoms): 1,488 to 2,402 s each on 16 vCPUs (AMD EPYC).", "HSE06 single point without a core hole, in VASP, from a semilocal warm-up, 3 runs (170 to 171 atoms): 1,818 to 2,408 s each on 16 vCPUs (AMD EPYC, Intel Xeon).", "HSE06 single point with a core hole, in VASP, from a semilocal warm-up, 9 runs (170 to 171 atoms): 2,048 to 4,410 s each on 16 vCPUs (AMD EPYC, Intel Xeon).", "PBEsol single points without a core hole and with each, in VASP, from a semilocal warm-up, 4 runs (170 to 171 atoms): 618 to 772 s each on 16 vCPUs (AMD EPYC, Intel Xeon).", "PBEsol single point without a core hole, in VASP, from a semilocal warm-up (170 atoms): 371 s on 16 vCPUs (AMD EPYC)."]}